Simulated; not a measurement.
{"formula": "BaYMn2O5", "space_group": "P4/nmm", "property": "magnetocrystalline anisotropy and orbital moments", "method": {"name": "r²SCAN with spin–orbit coupling, by second variation with a local stand-in for r²SCAN's exchange–correlation kernel in the spins' response", "program": "dft", "known_error": "On 20 ferromagnetic metals in our tests, given their measured structures and orders, it had the measured easy direction for 15 and the anisotropy constant within a factor of two for 10, but another order can reverse its sign."}, "notes": ["These values belong to the calculated collinear order, which may well not be the real one, and another order would have others.", "The finest k-mesh has 1,960 points, with 134 empty bands and a smearing of 0.1 eV.", "The remaining notes are on the crystal's structure and ground state.", "r²SCAN+U can choose the wrong magnetic order, or give one to a crystal that really has none."], "caution": "The crystal's structure or ground state is in some doubt; see the notes after the results.", "values": {"anisotropy_constant_MJ_per_m3": null}, "structure": {"origin_choice": 2, "cell": {"a": 5.564, "c": 7.611}, "sites": [["Ba", "2a", 0.75, 0.25, 0], ["Y", "2b", 0.75, 0.25, 0.5], ["Mn", "2c", 0.25, 0.25, 0.2604], ["Mn", "2c", 0.25, 0.25, 0.7253], ["O", "2c", 0.25, 0.25, 0.9952], ["O", "8j", 0.0063, 0.0063, 0.6841]], "relaxed_in": "r²SCAN+U (U = 1.7 eV on Mn)", "starting_structure": "a measured one from the Crystallography Open Database"}, "ground_state": {"method": "r²SCAN+U", "program": "dft", "energy_above_hull_meV_per_atom": 0, "magnetic_order": "antiferromagnetic", "kind_of_order_is_decided_in_this_method": false}, "notes_on_the_results": {"notes": ["None of the figures below is given as a value, since it is an oxide or a halide that comes out as a metal, which is often false and then spoils the anisotropy.", "Spin–orbit coupling is added to the collinear state by second variation. In r²SCAN the spin moments within atomic spheres are Mn1 ±3.77, Mn2 ±3.32, O2 ±0.05 μB. This calculation leaves out the U, so its moments and gap differ from the ground state's.", "The easy axis comes out as c. Spins at right angles to it, along a, cost 0.0147 meV per magnetic atom more, so K = 0.0399 MJ/m³, to within about 0.0283 from the k-points and their smearing.", "Orbital moments within atomic spheres, in second variation, with the spins along c and then along a, and positive where parallel to the atom's spin: Mn1 −0.007 and −0.003; Mn2 −0.019 and −0.004 μB.", "In the calculated order, spins are opposed in all of the Mn1–Mn2 pairs at 3.54 Å and in none at 3.94 Å. An element's sites are numbered as they come in the structure. The real crystal's pattern can be another.", "The remaining notes are on the crystal's structure and ground state.", "The Mn ions lie on a symmetry axis and, by a rough count from the net moment, may have their d level partly filled, and no run started from a Jahn–Teller distortion that alternates from ion to ion. So r²SCAN+U could have missed a gap that needs such a distortion, or an order of the orbitals or charges.", "The crystal comes out as a metal with its U, which suits insulators: a U favours moments, and an order of charges or orbitals that would open a gap can be missed."]}, "run_times": {"this_property": ["r²SCAN single point with force-theorem magnetic anisotropy, 2 runs (18 atoms, 245 k-points, spin-polarised): 69 s and 3.4 min (1,960-point k-mesh for the non-self-consistent bands) on 16 vCPUs (AMD EPYC).", "pymatgen, Ewald sums of magnetic dipoles: 1 s on 4 vCPUs (AMD EPYC).", "Together these used 72 vCPU-minutes."]}}